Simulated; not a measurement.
{"formula": "Mg4PdGa", "space_group": "C2/c", "property": "optical response and colour of a metal", "method": {"name": "r²SCAN", "program": "dft", "known_error": "In our tests on 21 metals, its reflectance near 633 nm missed the measured one by 4 percentage points in the median, but by 19 to 28 in copper, TiN and AuAl₂, and in an earlier test by 38 in VN."}, "notes": ["The spectrum is that of independent particles, without local fields or spin–orbit coupling. The free electrons' damping isn't calculated, but taken as 0.1 eV. The transitions between bands are smeared by 0.1 eV, and their lifetimes, which would smooth peaks and dips, are left out.", "A reflectance is a flat surface's at normal incidence, and the colour is that of its mirror reflection in daylight. They and ε are means over polarisations. The film is free-standing and has that mean ε, and the sunlight is AM1.5G. The sphere is far smaller than the wavelength, and a value for a range is a mean over photon energy.", "The lowest plasmon is taken as the first energy at which ε₁ rises through zero with an ε₂ under 2, or under 5 if that zero is sharp. The strongest peak of energy loss can lie far higher. Over 8 eV ε₁ often grazes zero, so the plasmon can be many eV wide, and another zero could have counted. Its energy hasn't been tested against measurement."], "values": {"unscreened_plasma_energy_of_free_electrons_eV": 5.01, "least_unscreened_plasma_energy_over_polarisations_eV": 4.34, "polarisation_of_plasmon_and_onset": "in the direction in which the crystal conducts best", "lowest_plasmon_eV": 11.0, "interband_onset_eV": null, "reflectance_percent": {"450 nm": 73, "550 nm": 72, "633 nm": 74, "650 nm": 74}, "permittivity_at_633_nm": {"ε1": -17, "ε2": 18}, "interband_ε2": {"0.5 eV": 122, "0.75 eV": 75, "1 eV": 57, "1.25 eV": 39, "1.5 eV": 27, "2 eV": 17, "3 eV": 7.7, "5 eV": 2.4}, "plasmonic_quality_−ε1/ε2_at_633_nm": 0.97, "colour_CIELAB": {"L*": 88, "a*": 1, "b*": 0, "C*": 1}, "sunlight_absorbed_by_an_opaque_piece_percent": 24, "daylight_through_a_10_nm_film_percent": 23, "width_of_hyperbolic_range_eV": 0.0, "absorption_of_a_small_sphere_in_water_um2_per_um3": {"400 to 700 nm": 13, "700 to 1350 nm": 2.8}, "mean_interband_ε2_from_800_to_2500_nm": 59}, "structure": {"cell": {"a": 8.15, "b": 12.104, "c": 5.476, "beta": 115.85}, "sites": [["Mg", "8f", 0.1165, 0.1779, 0.073], ["Mg", "8f", 0.2047, 0.4287, 0.3099], ["Pd", "4e", 0, 0.0049, 0.25], ["Ga", "4e", 0, 0.6291, 0.25]], "relaxed_in": "r²SCAN", "starting_structure": "a calculated one from the Alexandria database"}, "ground_state": {"method": "r²SCAN", "program": "dft", "energy_above_hull_meV_per_atom": 63, "magnetic_order": "none"}, "notes_on_the_results": {"notes": ["The free electrons' plasma energy is 5.01 eV (5.3 at 5° from a, 5.3 along b and 4.3 nearly perpendicular to the ab plane). The plasmon is given for light polarised in the direction in which the crystal conducts best. With the transitions between bands, the lowest plasmon lies at 11.00 eV, where that polarisation's ε₁ rises through zero and ε₂, with the free electrons' part, is 0.58.", "For light polarised in the direction in which the crystal conducts best, the ε₂ of the transitions between bands is already over 1 at 0.3 eV, the lowest energy that is looked at, so no onset is given. A clear window, in which it stays under 1 just above the plasmon, is looked for only where the plasmon lies under 5 eV.", "At 633 nm, by axis, ε is −22 + 18i at 42° from a, −18 + 14i along b and −12 + 21i at 16° from c. Depending on the polarisation, the reflectance runs from 67 to 78%, a contrast of 11 points.", "The absorption of a small sphere of it in water has no strong, clear peak between 0.5 and 5 eV, but rises to 220 μm² per μm³ by 5 eV. The sphere's plasmon needs ε₁ near −3.5 and a small ε₂.", "The remaining notes are on the crystal's structure and ground state.", "The crystal lies 63 meV per atom above another structure of this formula, one from Alexandria in space group I422."]}, "run_times": {"this_property": ["r²SCAN single point with independent-particle optics (12 atoms, 288 k-points, 153 bands, k·p interpolation between the k-points): 48 s on 16 vCPUs (AMD EPYC)."]}}